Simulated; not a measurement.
{"formula": "IrPtBi6", "space_group": "C2/m", "property": "orbital make-up of the electronic states", "method": {"name": "r²SCAN+rVV10, with Löwdin's projections of the states", "program": "our DFT code", "known_error": "In our tests on 61 crystals, our DFT code and VASP agreed within 0.05 eV on a centre and 1 point on a share nine times in ten, but another choice of orbitals often changes a share by 10 to 60% of itself, and typically moves a centre by 0.1 eV, or by 0.3 for an early metal's d and 0.7 for a metal's p."}, "notes": ["Our DFT code projects the states on free atoms' orbitals, made orthogonal by Löwdin's method, and our own script averages over energy, so counts and shares are approximate.", "A shell's centre is the mean energy of the middle 80% of its filled states, over all its element's atoms, and its marks are the means around their 10% and 90% points. Its count includes its share of the bonds, so a formally empty shell has one too.", "Energies are from the Fermi level, and states are counted down to −12 eV, or −17 for Bi 6s and Bi 6p. A shell may have gaps between its marks, so its centre is a mean and needn't be a level. Weight in a distant band can pull a mark far out, and the centre too.", "Densities of states are of both spins, and are converged to about 5%, except beside narrow peaks and in dips. Those at the Fermi level are averaged over about 0.1 eV, so beside a steep edge they take in its tail.", "The rest of the states lies in shells that aren't named, such as most elements' outer s, or in no orbital, as between the atoms. Most metals' empty p shells aren't projected on, so their neighbours' counts and shares take in part of that weight.", "These states are calculated without spin–orbit coupling, which would split Bi 6p, Ir 5d and Pt 5d."], "values": {"filled_shells": {"Ir 5d": {"electrons_per_atom": 8.1, "centre_eV": -3.0, "lower_mark_eV": -4.7, "upper_mark_eV": -1.5}, "Pt 5d": {"electrons_per_atom": 9.0, "centre_eV": -3.97, "lower_mark_eV": -5.2, "upper_mark_eV": -2.5}, "Bi 6s": {"electrons_per_atom": 1.8, "centre_eV": -11.35, "lower_mark_eV": -12.9, "upper_mark_eV": -7.0}, "Bi 6p": {"electrons_per_atom": 3.1, "centre_eV": -3.26, "lower_mark_eV": -6.8, "upper_mark_eV": -1.1}}, "states_at_the_fermi_level_per_eV_per_atom": 0.57, "mean_states_per_eV_per_atom_in_ranges_from_the_fermi_level": {"−1.5 to 0 eV": 0.4, "−0.3 to 0 eV": 0.32, "0 to 0.3 eV": 0.55, "0 to 1.5 eV": 0.47}, "shares_at_the_fermi_level_percent": {"Bi 6p": 54, "Ir 5d": 17, "Bi 6s": 13, "Pt 5d": 11, "the rest": 5}, "states_at_the_fermi_level_per_eV_per_atom_of_its_element": {"Ir 5d": 0.79, "Pt 5d": 0.49, "Bi 6s": 0.098, "Bi 6p": 0.41}}, "structure": {"cell": {"a": 13.803, "b": 9.77, "c": 9.771, "beta": 134.95}, "sites": [["Ir", "4e", 0.25, 0.25, 0], ["Pt", "4f", 0.25, 0.25, 0.5], ["Bi", "4i", 0.1569, 0, 0.3143], ["Bi", "4i", 0.169, 0, 0.014], ["Bi", "8j", 0.0023, 0.3435, 0.8395], ["Bi", "8j", 0.1563, 0.163, 0.659]], "relaxed_in": "r²SCAN+rVV10", "starting_structure": "a calculated one from the Alexandria database"}, "ground_state": {"method": "r²SCAN+rVV10", "program": "our DFT code", "energy_above_hull_meV_per_atom": 37, "magnetic_order": "none"}, "notes_on_the_results": {"notes": ["Within 1.5 eV of the Fermi level the density of states, per eV and atom and averaged over about 0.1 eV, is highest (0.83) at the lower end of that range. Within 1.5 eV of the Fermi level it is lowest (0.056) at −0.55 eV."]}, "run_times": {"this_property": ["Our DFT code, r²SCAN+rVV10 single point with density of states (16 atoms, 5×5×5 k-mesh, 10×10×10 k-mesh for the density of states): 3.5 min on 16 vCPUs (Intel Xeon)."]}}